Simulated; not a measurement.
{"formula": "V12Ga3Sb", "space_group": "Pmmm", "property": "Bader charges", "method": {"name": "r²SCAN, with Bader's analysis of the density", "program": "our DFT code", "known_error": "In our tests on over 100 crystals, our DFT code's and VASP's mean charges of an element differed by 0.01 e in the median, and by about 0.3 e at most, in perchlorates, where our DFT code's match a calculation with all the electrons."}, "notes": ["Sites are numbered by element in the order of the structure's list, and are given only where an element's atoms differ by 0.05 e or more.", "A Bader charge is not an oxidation state: in a salt it's usually smaller, and in an alloy it also counts how the atoms share the space.", "Our own script averages the atoms' charges, and gives any maximum of the density on a bond between two like atoms of a non-metal or metalloid to those atoms.", "Electrons between the atoms, as in an electride, count as an atom's unless the density has a maximum there.", "The values leave out spin–orbit coupling.", "The remaining notes are on the crystal's structure and ground state.", "r²SCAN can give a metal moments that are too large, or that the real one lacks, and can choose the wrong order."], "caution": "The crystal's structure or ground state is in some doubt; see the notes after the results.", "values": {"mean_charges_e": {"V": 0.41, "Ga": -1.15, "Sb": -1.43}, "charges_of_unlike_sites_e": {"V1": 0.39, "V2": 0.4, "V3": 0.36, "V4": 0.43, "V5": 0.43, "Ga1": -1.2, "Ga2": -1.12}, "mean_basin_volumes_Å3": {"V": 12.4, "Ga": 17.4, "Sb": 22.9}}, "structure": {"cell": {"a": 4.808, "b": 4.836, "c": 9.642}, "sites": [["V", "2i", 0.2545, 0, 0], ["V", "2j", 0.237, 0, 0.5], ["V", "2r", 0, 0.5, 0.1212], ["V", "2r", 0, 0.5, 0.3639], ["V", "4v", 0.5, 0.2464, 0.2427], ["Ga", "1f", 0.5, 0.5, 0], ["Ga", "2q", 0, 0, 0.2495], ["Sb", "1h", 0.5, 0.5, 0.5]], "relaxed_in": "r²SCAN", "starting_structure": "a calculated one from the Alexandria database"}, "ground_state": {"method": "r²SCAN", "program": "our DFT code", "energy_above_hull_meV_per_atom": 41, "magnetic_order": "antiferromagnetic"}, "notes_on_the_results": {"notes": ["The remaining notes are on the crystal's structure and ground state.", "In its magnetic order, a distortion shifts atoms by up to 0.03 Å, which is averaged out in the structure that is given."]}, "run_times": {"this_property": ["Our DFT code, r²SCAN single point with Bader charges (32 atoms, 216 k-points, spin-polarised): 5.3 min on 16 vCPUs (AMD EPYC)."]}}